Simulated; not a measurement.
{"formula": "CsRb3Au2P2", "space_group": "Pm", "property": "effective masses", "method": {"name": "r²SCAN+rVV10 without spin–orbit coupling or phonons, as the bare bands' conductivity masses, averaged over each edge's carriers at 300 K", "program": "The DFT code and BoltzTraP2 26.3.1", "known_error": "In our tests against HSE06 with spin–orbit coupling, r²SCAN's mean masses were 8% off for the electrons of 12 semiconductors and 13% off for the holes of nine, which were mostly too light."}, "notes": ["A carrier's mass is the harmonic mean over directions.", "The distance to the next band is the least at one k-point, among the states within 0.1 eV of the edge.", "Spin–orbit coupling on its heavy atoms can change the masses markedly."], "caution": "The crystal's structure or ground state is in some doubt; see the notes after the results.", "structure": {"cell": {"a": 6.341, "b": 6.34, "c": 6.513, "beta": 107.67}, "sites": [["Cs", "1a", 0, 0, 0], ["Rb", "1a", 0.3481, 0, 0.6629], ["Rb", "1b", 0.0667, 0.5, 0.356], ["Rb", "1b", 0.7218, 0.5, 0.6927], ["Au", "2c", 0.5374, 0.2511, 0.1795], ["P", "1a", 0.7615, 0, 0.4272], ["P", "1b", 0.3054, 0.5, 0.9354]], "relaxed_in": "r²SCAN+rVV10", "starting_structure": "a calculated one from the Open Quantum Materials Database"}, "values": {"electron_mass_mₑ": 0.37, "electron_masses_by_direction_mₑ": {"along b": 0.22, "at 12° from a": 0.52, "at 12° from the normal to the ab plane": 0.63}, "electron_density_of_states_mass_mₑ": 0.42, "effective_density_of_conduction_states_at_300_K_per_cm3": 6.7e+18, "conduction_bottom_at": "Γ", "distance_to_the_next_conduction_band_eV": 0.71, "hole_mass_mₑ": 1.8, "hole_masses_by_direction_mₑ": {"at 13° from [10−1]": 1.3, "along b": 1.9, "at 11° from [101]": 2.7}, "hole_density_of_states_mass_mₑ": 1.7, "effective_density_of_valence_states_at_300_K_per_cm3": 5.4e+19, "valence_top_at": "Γ", "distance_to_the_next_valence_band_eV": 0.79}, "ground_state": {"method": "r²SCAN+rVV10", "program": "dft", "energy_above_hull_meV_per_atom": 6, "magnetic_order": "none"}, "notes_on_the_results": {"notes": ["The remaining notes are on the crystal's structure and ground state.", "At its size, the gap in r²SCAN+rVV10 is typically 20 to 40% too narrow, by our tests, and can be under half the real one."]}, "run_times": {"this_property": ["r²SCAN+rVV10 single point with band energies, 5 runs (8 atoms, 36 k-points): from 12 s (bands at 75 k-points) to 28 s (bands at 320 k-points) on 16 vCPUs (Intel Xeon), summing to 1.7 min.", "r²SCAN+rVV10 single point with band energies (8 atoms, 36 k-points, bands at 21 k-points): 13 s on 4 vCPUs (Intel Xeon).", "BoltzTraP2, band interpolation and Boltzmann transport (8 atoms, 2 bands, 609 irreducible k-points): 21 s on 4 vCPUs (AMD EPYC).", "Together these used 29 vCPU-minutes."]}}